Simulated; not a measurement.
{"formula": "Sc4RuIr2Sn", "space_group": "R-3m", "property": "Mössbauer parameters", "of": {"nucleus": "193Ir"}, "method": {"name": "r²SCAN", "program": "dft", "known_error": "These runs use's own PAW data, which differ from the ground state's."}, "notes": ["Spin–orbit coupling is left out, which can move the gradients at and beside Ir and Sn. In our tests it moved some heavy elements' by next to nothing, and Bi's in Bi₂Se₃ by over half."], "values": {"sites": {"Ir": {"isomer_shift_mm_per_s": 1.23, "quadrupole_splitting_mm_per_s": -0.28, "Vzz_1e21_V_per_m2": -1.81, "asymmetry": 0, "Vzz_axis": "along c (towards a neighbouring Sc)"}}}, "structure": {"cell": {"a": 4.633, "c": 22.948}, "sites": [["Sc", "6c", 0, 0, 0.1172], ["Sc", "6c", 0, 0, 0.37], ["Ru", "3a", 0, 0, 0], ["Ir", "6c", 0, 0, 0.2506], ["Sn", "3b", 0, 0, 0.5]], "relaxed_in": "r²SCAN", "starting_structure": "a calculated one from the Alexandria database"}, "ground_state": {"method": "r²SCAN", "program": "dft", "energy_above_hull_meV_per_atom": 72, "magnetic_order": "none"}, "notes_on_the_results": {"notes": ["The parameters are for atoms at rest. Velocities are for the γ ray of 73 keV. The splitting has the sign of eQVzz, for the ground level's tabulated quadrupole moment Q of +751 mb (Stone, IAEA, INDC(NDS)-0833, 2021).", "By Löwdin's projections in the DFT code, Ir's d orbitals hold 8.09 electrons, and dxy + dx²−y² − (dxz + dyz)/2 − dz² is −0.01, with z along the axis of Vzz. These counts move charge from anions to cations, so they compare only between sites with like neighbours, and to about 0.03 electron. A positive imbalance makes Vzz more positive, but uneven p orbitals, which aren't counted, often outweigh it.", "The isomer shift is against Ir metal, from the density at the nucleus by a straight line that is fitted to the measured shifts of 7 sites. So few sites make the known error itself unsure, and five of them are complex ions, which we calculated in salts of our own choice."]}, "run_times": {"this_property": ["r²SCAN single point with electric field gradients (8 atoms, 2,916 k-points): 1.9 min on 4 vCPUs (Intel Xeon).", "r²SCAN single point with electric field gradients on a coarser k-mesh as a check (8 atoms, 1,372 k-points): 30 s on 4 vCPUs (Intel Xeon).", "r²SCAN single point (8 atoms, 784 k-points): 18 s on 4 vCPUs (AMD EPYC).", "Together these used 11 vCPU-minutes."]}}